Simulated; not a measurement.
{"formula": "TcBr3Cl", "space_group": "Cc", "property": "altermagnetism and spin splitting", "method": {"name": "r²SCAN+rVV10", "program": "dft", "known_error": "Its classing of a given order agreed with a second analysis for all 137 antiferromagnets in our tests, so it is as sure as the calculated order and structure."}, "notes": ["These values belong to the calculated collinear order, which may well not be the real one, and another order would have others.", "In the calculated order, spins are opposed in half of the Tc–Tc pairs at 3.79 Å. The real crystal's pattern can be another.", "The remaining notes are on the crystal's structure and ground state.", "Without a U, the gap in r²SCAN+rVV10 of a compound with moments on an open d shell can be several times too narrow.", "r²SCAN+rVV10 can choose the wrong magnetic order, or give one to a crystal that really has none."], "structure": {"cell": {"a": 7.279, "b": 14.551, "c": 6.308, "beta": 123.35}, "sites": [["Tc", "4a", 0, 0.0723, 0], ["Br", "4a", 0.2329, 0.061, 0.4792], ["Br", "4a", 0.2456, 0.1828, 1.0013], ["Br", "4a", 0.2637, 0.4404, 0.0209], ["Cl", "4a", 0.2705, 0.3222, 0.4973]], "relaxed_in": "r²SCAN+rVV10", "starting_structure": "a calculated one from the Alexandria database"}, "values": {"is_altermagnet": false, "largest_spin_moment_within_a_sphere_μB": 1.86, "best_other_order_less_best_altermagnet_meV_per_magnetic_atom": -13}, "ground_state": {"method": "r²SCAN+rVV10", "program": "dft", "energy_above_hull_meV_per_atom": 5, "magnetic_order": "antiferromagnetic"}, "notes_on_the_results": {"notes": ["It isn't an altermagnet, since a translation takes one spin's atoms to the other's, which makes the two spins' bands the same at every k-point. Of the orders that were searched, the best altermagnet lies 13 meV per Tc higher. That compares the best order of each sort on the structure and k-points of the search's rougher runs, and so leaves out what each gains by relaxing."]}}